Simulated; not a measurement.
{"formula": "CaYNi", "space_group": "C2/m", "property": "magnetic ground state among collinear orders", "method": {"name": "r²SCAN", "program": "dft", "known_error": "On metals with no moment on V to Ni or in an f shell in our tests, it told rightly whether a magnet has a net moment or is an antiferromagnet in 4 of 7, gave moments to 7 of 18 that have no magnetic order, and made weak magnets' moments several times too large. Its competing phases and elements may have used any of our builds. Put on one zero, their energies agreed within 0.13 meV per atom in nine of ten, but about one magnetic run in fifty ended in another state."}, "caution": "Some of these results are doubtful; see the notes after them.", "values": {"magnetic_order": "ferromagnetic", "kind_of_order_is_decided_in_this_method": false, "net_moment_μB_per_formula_unit": 0.25, "magnetisation_T": 0.036, "spin_polarisation_at_fermi_level_percent": -1, "list_of_orders": [{"order": "parallel spins", "energy_meV_per_magnetic_atom": 0}, {"order": "no moments", "energy_meV_per_magnetic_atom": 2.0}]}, "structure": {"cell": {"a": 14.831, "b": 3.968, "c": 5.591, "beta": 99.61}, "sites": [["Ca", "4i", 0.0853, 0, 0.2919], ["Y", "4i", 0.3312, 0, 0.1739], ["Ni", "4i", 0.264, 0, 0.6334]], "relaxed_in": "r²SCAN", "starting_structure": "a calculated one from the Alexandria database"}, "ground_state": {"method": "r²SCAN", "program": "dft", "energy_above_hull_meV_per_atom": 87}, "notes_on_the_results": {"notes": ["By their coarse meshes of k-points, the list's energies can be several meV off.", "The polarisation is averaged over about 0.1 eV, and is negative since it favours the minority spin.", "Another structure of this formula, one from Alexandria in space group Cmcm, lies 61 meV per atom below the crystal.", "The magnetic order is undecided, since the lowest states are too close to rank with confidence. The values are for one of them. The moment lies between the atoms. DFT often gives a metal weak moments that the real one lacks, so this one's may not be real.", "No state is clearly lower than this one, of those found from seven collinear starts. The list's distances and energies, per Y or Ni atom, are from rougher runs with fewer k-points, on the structure relaxed from parallel spins. With the two compared states relaxed and with the full k-points, the best other state lies 1.5 meV per Y or Ni atom higher. Most of the moment lies outside the spheres of the atoms that count as magnetic, so these energies aren't couplings between those atoms' spins. One rougher run, whose opposed spins are slight within the atomic spheres, ended 1.3 meV per Y or Ni atom below parallel spins, and isn't counted among the other states."]}}